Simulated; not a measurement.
{"formula": "SrCu2O2", "space_group": "I4_1/amd", "property": "the gap in a hybrid whose share of exact exchange follows the crystal's screening", "method": {"name": "a dielectric-dependent hybrid, starting from the crystal as relaxed in r²SCAN", "program": "dft", "run_in": "DD-r²SCANH with spin–orbit coupling", "in_general": "DD-r²SCANH is r²SCAN with a share 1/ε∞ of exact exchange at every range. Elements beyond Ni bring spin–orbit coupling, except beside some lanthanides. Zero-point motion, narrowing wide gaps by up to 1 eV, is omitted. Allowing for both, over 39 solids (Riemelmoser et al., 2026, Nat. Commun. 17, 8323) its mean error was 0.1 eV for gaps under 4.5 eV and 0.4 above. HSE06 rivals it only below 2 eV. The DFT code gives the permittivity and the levels, and our own scripts find the band edges among them.", "caveats": ["This hybrid has no fitted number, but its authors chose r²SCAN as its base by agreement with measured band gaps, and this crystal may have been among those compared."]}, "notes": ["The DFT code calculated the crystal as relaxed in r²SCAN, with no atom moved, in the dielectric-dependent hybrid DD-r²SCANH, which here is r²SCAN with 18.0% exact exchange at every range."], "structure": {"origin_choice": 2, "cell": {"a": 5.459, "c": 9.795}, "sites": [["Sr", "4a", 0, 0.75, 0.125], ["Cu", "8d", 0, 0, 0.5], ["O", "8e", 0, 0.25, 0.1251]], "relaxed_in": "r²SCAN", "starting_structure": "a calculated one from the Materials Project"}, "values": {"band_gap_by_DD-r²SCANH_in_eV": 3.53, "excess_of_the_least_direct_gap_over_the_band_gap_by_DD-r²SCANH_in_eV": 0, "electronic_permittivity_by_r²SCAN": 5.56}, "notes_on_the_results": {"notes": ["That share is the inverse of the electronic permittivity, which by perturbation theory in r²SCAN is 5.56, the mean of the principal values 5.34, 5.67 and 5.67.", "Band gap in DD-r²SCANH, with spin–orbit coupling: 3.53 eV, direct, at Γ. Without the coupling the band gap is 3.58 eV."]}, "run_times": {"this_calculation": ["r²SCAN DFPT permittivity and Born charges with their ground state (10 atoms, 5×5×5 k-mesh, further k-points of its own for the field's response): 13 s on 16 vCPUs (AMD EPYC).", "r²SCAN-based global hybrid single point with band energies (10 atoms, 75 k-points, bands at 4 k-points): 22 s on 16 vCPUs (AMD EPYC).", "r²SCAN+SOC single point with band energies (10 atoms, 36 k-points, with a search for the band edges over many further k-points): 6 s on 16 vCPUs (AMD EPYC).", "r²SCAN-based global hybrid+SOC single point (10 atoms, 75 k-points): 74 s on 16 vCPUs (AMD EPYC).", "Together these used 31 vCPU-minutes."]}}